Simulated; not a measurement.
{"formula": "LiRa4Bi3O12", "space_group": "Im-3m", "property": "refractive index and optical absorption", "method": {"name": "r²SCAN by independent particles, moved to HSE06's gap, without excitons, local fields, phonons or spin–orbit coupling", "program": "dft", "known_error": "In our tests on 54 crystals with direct gaps over 1.2 eV, it missed the refractive index measured below the gap by 3% on average, while Abbe numbers were about a quarter too high, and absorption near the edge was often only half the measured."}, "notes": ["The onsets share the error of HSE06's gap. In our tests on 150 semiconductors to which it gave 1 to 4 eV, HSE06 missed the measured gap by 0.3 eV on average, and was up to about 1 eV too narrow in ionic ones.", "The remaining notes are on the crystal's structure and ground state.", "Nearly all the compounds of Ra from which the hull is built are copies of like elements' compounds, so a missing competing phase is likelier than usual."], "caution": "Some of these results are doubtful; see the notes after them.", "values": {"refractive_index_at_long_wavelengths": 2.18, "electronic_permittivity": 4.74, "refractive_index_at_589_nm": 2.5, "abbe_number": null, "onset_of_direct_absorption_at_1_per_μm_eV": 2.11, "onset_above_band_gap_eV": 0.31, "onset_of_direct_absorption_at_10_per_μm_eV": 3.05, "direct_absorption_at_589_nm_per_μm": 0.88, "efficiency_of_an_ideal_solar_cell_0.5_μm_thick_by_direct_absorption_percent": 17.2}, "structure": {"cell": {"a": 8.614}, "sites": [["Li", "2a", 0, 0, 0], ["Ra", "8c", 0.25, 0.25, 0.25], ["Bi", "6b", 0, 0.5, 0.5], ["O", "12d", 0.25, 0, 0.5], ["O", "12e", 0.2652, 0, 0]], "relaxed_in": "r²SCAN", "starting_structure": "a guess, made by putting other elements into another crystal's structure, with its cell estimated from like compounds, by learned potentials and a fit to DFT's volumes"}, "ground_state": {"method": "r²SCAN", "program": "dft", "energy_above_hull_meV_per_atom": 0, "magnetic_order": "none"}, "notes_on_the_results": {"notes": ["Every transition is moved up by 0.92 eV, which makes the least direct gap 1.82 eV, as in HSE06. That is also its band gap, to within 0.02 eV. The calculated cell is nearly 4 copies of a smaller one, whose bands it folds together, so the least direct gap here may be an indirect gap of that smaller cell.", "The transition across r²SCAN's least direct gap, at Γ in this cell's folded zone, is forbidden or nearly so: its Kane energy 2|p|²/m is under 0.01 eV. The first transition at that point whose mean Kane energy is 1 eV or more lies 0.30 eV higher.", "Up to 9 eV, the mean ε₂, smoothed by 0.1 eV, has peaks of 2.1 at 4.7 eV and 3.3 at 6.6 eV.", "Light of 589 nm lies above the direct gap, so the index there is the real part of a complex one, which we haven't tested and which can change fast with the wavelength. The index rises by 0.0291 from 656 to 486 nm, for an Abbe number of 51.7, which doesn't count, since the crystal absorbs at or near those wavelengths.", "Sunlight (AM1.5G) offers 19.7 mA/cm² above the band gap of 1.80 eV, of which a film 500 nm thick on a mirror, with no reflection at its front, absorbs 12.6. With only the radiative loss of a perfect absorber with that gap, a film's efficiency would be 17.2%. That is as uncertain as the absorption near the edge.", "The shift exceeds the gap that it corrects, so the strength of the absorption near the edge is uncertain. If p, d or f levels of Bi form a band edge, spin–orbit coupling mixes them, which can brighten a weak or forbidden transition, though not one that parity forbids.", "The remaining notes are on the crystal's structure and ground state.", "At its size, the gap in r²SCAN is typically 20 to 40% too narrow, by our tests, and can be under half the real one."]}, "run_times": {"this_property": ["HSE06 single point (20 atoms, 32 k-points): 41 s on 16 vCPUs (Intel Xeon).", "r²SCAN single point with independent-particle optics, 2 runs (20 atoms, 5×5×5 k-mesh): 30 s (1 k-point for the optics, 47 empty bands) and 6.9 min (86 empty bands, k·p interpolation between the k-points) on 4 vCPUs (Intel Xeon).", "Together these used 41 vCPU-minutes."]}}